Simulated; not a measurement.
{"formula": "CeSiO4", "space_group": "I4_1/amd", "property": "point defect", "of": {"defect": "interstitial O"}, "method": {"name": "HSE06 supercell at one k-point, with the atoms held where r²SCAN left them after a search in PBEsol, and corrected for its size", "program": "VASP 6.6.1, with our DFT code for the band gap and the permittivities, and pydefect 0.10.1 for the correction"}, "notes": ["Charges from +2 to −2 were calculated, in a supercell of 72 atoms whose images lie 9.9 Å apart. There, at one mean-value k-point, away from Γ, VASP relaxed 16 defect structures with PBEsol, and then, with r²SCAN, the best at each charge that the defect held. A relaxation stops, often at its first step in the second functional, once it is predicted to gain under 4 meV more in the first or 8 meV in the second, and that gain is counted. One that runs out of steps may have up to 50 meV left. The size correction (after Kumagai and Oba) uses a static permittivity of 16 to 22 by axis.", "Each charge's spin was chosen at a k-point that splits degenerate levels, and in PBEsol unless another came close there, so a higher one may be the true one. Only its likeliest places were calculated, so a lower one may have been missed. Only the nearest neighbours are listed, so longer bonds may be left out.", "The remaining notes are on the crystal's structure and ground state.", "The gap in r²SCAN is typically 20 to 30% too narrow, by our tests."], "caution": "Some of these results are doubtful; see the notes after them.", "values": {"host_band_gap_eV": 3.18, "stable_charges": [2, 1, 0, -2], "transition_levels": [{"charges": "+2/+1", "above_valence_band_eV": 0.67, "below_conduction_band_eV": 2.51}, {"charges": "+1/0", "above_valence_band_eV": 1.04, "below_conduction_band_eV": 2.14}, {"charges": "0/-2", "above_valence_band_eV": 3.07, "below_conduction_band_eV": 0.11}]}, "structure": {"origin_choice": 2, "cell": {"a": 6.996, "c": 6.234}, "sites": [["Ce", "4a", 0, 0.75, 0.125], ["Si", "4b", 0, 0.25, 0.375], ["O", "16h", 0, 0.0712, 0.2066]], "relaxed_in": "r²SCAN", "starting_structure": "a measured one from the Crystallography Open Database"}, "ground_state": {"method": "r²SCAN", "program": "our DFT code", "energy_above_hull_meV_per_atom": 22, "magnetic_order": "none"}, "notes_on_the_results": {"notes": ["VASP then ran HSE06 on five of the defect's structures and on the perfect cell, with the atoms held. Those are the states that were stable in r²SCAN or might become so, and the hybrid hasn't tested any other charge. The valence-band top is the perfect cell's highest level, moved by r²SCAN's step from its k-point to the true top, and the gap of 3.2 eV is HSE06's by our DFT code.", "As the Fermi level rises through the gap, the defect's charge goes from +2 to +1, then 0, then −2. (+2/+1) lies 0.67 eV above the valence-band top and 2.51 eV below the conduction-band bottom. (+1/0) lies 1.04 eV above the valence-band top and 2.14 eV below the conduction-band bottom. (0/−2) lies 3.07 eV above the valence-band top and 0.11 eV below the conduction-band bottom. It takes more than one electron at once (negative U), and there the charge −1 lies 0.20 eV higher.", "Counting from the valence-band top, the study from r²SCAN's energies, in the same gap, has (+2/+1) at 0.49 eV; (+1/0) at 1.02 eV; (0/−2) at 2.84 eV.", "At a charge of −2, it has 2 Si at 1.78 to 1.82 Å and 1 Ce at 2.47 Å. At a charge of 0, it has 1 O at 1.50 Å. At a charge of +1, with one unpaired electron and 80% of the atoms' spin on two O, it has 1 O at 1.39 Å. At a charge of +2, it has 2 O at 1.48 to 1.51 Å.", "At a charge of +1, HSE06 leaves a force of 1.5 eV/Å, net of any in the perfect cell, on an atom, so that state might gain up to some tenths of an eV by relaxing.", "Much of the conduction-band bottom lies on Ce, whose 4f levels r²SCAN misplaces, so the defect's levels are less sure than usual. That near the conduction-band bottom, and at so high a charge, (0/−2) may not lie in the gap at all, given the error of the correction for the cell's size. Not every starting structure settled in the search for a distortion that traps a hole at a charge of −2, so a lower state at a charge of −1 may have been missed.", "In the study in r²SCAN, the last electron at a charge of −2 is bound hardly more deeply, if at all, than one that traps itself in the perfect crystal, which gains 0.44 eV with its self-interaction avoided. So it may belong or pass to the host, and that charge may not be stable. HSE06 often makes so wide a gap too narrow, by a few tenths of an eV or, in the widest, by over 2 eV, so levels may lie further from one edge or both than is given, and one just inside the true gap may be missed."], "on_the_method": {"known_error": "This sort of defect wasn't checked systematically, but donors' levels deeper than 0.1 eV were 0.3 eV from measured ones on average, and anion vacancies' 0.5 eV."}}, "run_times": {"this_property": ["Our DFT code, r²SCAN single point (12 atoms, 4×4×4 k-mesh): 7 s on 4 vCPUs (Intel Xeon 6975P-C).", "Our DFT code, HSE06 single point with band energies (12 atoms, 4×4×4 k-mesh, bands at 3 k-points): 31 s on 16 vCPUs (Intel Xeon).", "Our DFT code, r²SCAN single point with band energies (12 atoms, 5×5×5 k-mesh, bands at 4 k-points): 8 s on 4 vCPUs (Intel Xeon).", "Our DFT code, r²SCAN DFPT Γ-point phonons, permittivity and Born charges with their ground state (12 atoms, 5×5×5 k-mesh, 6×6×6 k-mesh for the field's response in a reduced basis, 12×12×12 k-mesh for the sum of the electric susceptibility): 4.5 min on 16 vCPUs (Intel Xeon).", "pydefect, finite-size charge corrections, 26 runs: 1 to 3 s each on 4 vCPUs (AMD EPYC), summing to 62 s.", "Its runs, timed or not, include those on the perfect crystal, and the semilocal search for the defect's structures."]}}